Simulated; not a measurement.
{"formula": "Bi3FeO6", "space_group": "Cmc2_1", "property": "dielectric response", "method": {"name": "r²SCAN+U (U = 2.5 eV on Fe) finite displacements for the vibrations and the Born charges, by forces and Berry phases, and HSE06 perturbation theory for the electronic permittivity, at 0 K, in its magnetic order", "program": "dft", "known_error": "In our tests of this method on magnetic insulators in which HSE06 gave a value, most of them with a U, the electronic permittivity was typically 5% from the measured one (12 crystals, whose mean errors reached 10%), and the static one typically 7% (15, many measured at room temperature, whose mean errors reached 21%)."}, "notes": ["r²SCAN can greatly overstate the polar distortion of a salt of Pb or Bi, and the frequencies and the static permittivity may then be well off.", "The indices and the reflectance, at normal incidence, hold well below the gap and above the vibrations, and the polarisability is by Clausius and Mossotti's relation. A single permittivity is a mean over directions, and the single index and the reflectance follow from the mean electronic permittivity. The principal indices are listed lowest first, and the birefringence is their spread.", "Tensors have x along a and y in the plane of a and b, and a Born tensor is that of the atom at its site's listed position, with a row for each direction of the field. An element's sites are numbered in the structure's order.", "The listed frequencies are harmonic, at Γ and transverse, with each degenerate set given once, and a negative one is imaginary. Stability away from Γ wasn't calculated.", "The values leave out spin–orbit coupling.", "The remaining notes are on the crystal's structure and ground state.", "In our tests on oxides, the gap in r²SCAN with a U missed measured ones by 0.5 eV on average, and was about as often too wide as too narrow.", "With spin–orbit coupling a gap in r²SCAN+U is usually too narrow, so it needn't be nearer the real one than the gap without.", "r²SCAN+U can choose the wrong magnetic order, or give one to a crystal that really has none."], "caution": "Some of these results are doubtful; see the notes after them.", "structure": {"cell": {"a": 9.512, "b": 11.786, "c": 5.503}, "sites": [["Bi", "4a", 0, 0.1028, 0], ["Bi", "8b", 0.193, 0.3836, -0.0132], ["Fe", "4a", 0, 0.3063, 0.54], ["O", "4a", 0, 0.2744, 0.2079], ["O", "4a", 0, 0.4421, 0.7199], ["O", "8b", 0.1526, 0.034, 0.252], ["O", "8b", 0.1631, 0.2468, 0.7009]], "relaxed_in": "r²SCAN+U (U = 2.5 eV on Fe)", "starting_structure": "a calculated one from the Alexandria database"}, "values": {"static_permittivity": null, "electronic_permittivity": 5.64, "ionic_permittivity": null, "refractive_index": 2.37, "principal_refractive_indices": [2.315, 2.4, 2.406], "birefringence": 0.091, "reflectance_below_the_gap": 0.166, "electronic_polarisability_Å3_per_formula_unit": 22.4, "static_permittivity_tensor": null, "electronic_permittivity_tensor": [[5.76, 0, 0], [0, 5.36, 0], [0, 0, 5.79]], "born_charges_e": [{"site": "Bi1", "mean": 4.38, "tensor": [[4.24, 0, 0], [0, 4.5, 0.31], [0, 0.01, 4.41]]}, {"site": "Bi2", "mean": 4.73, "tensor": [[5.26, 0.54, 0.33], [0.61, 4.43, -0.29], [0.54, -0.42, 4.51]]}, {"site": "Fe", "mean": 2.84, "tensor": [[2.62, 0, 0], [0, 2.04, 0.44], [0, 0.52, 3.84]]}, {"site": "O1", "mean": -2.9, "tensor": [[-2.24, 0, 0], [0, -2.83, -0.63], [0, -0.12, -3.63]]}, {"site": "O2", "mean": -2.78, "tensor": [[-3.14, 0, 0], [0, -2.59, 0.38], [0, -0.17, -2.62]]}, {"site": "O3", "mean": -2.86, "tensor": [[-3.39, -0.21, -1.31], [-0.37, -2.3, -0.13], [-0.61, 0.05, -2.89]]}, {"site": "O4", "mean": -2.64, "tensor": [[-2.62, 0.63, 0.17], [0.39, -2.68, -0.89], [0.19, -0.8, -2.63]]}], "infrared_active_frequencies_cm-1": [-91, 58, 68, 70, 80, 82, 85, 88, 97, 101, 117, 120, 136, 145, 149, 170, 176, 184, 191, 222, 229, 235, 242, 242, 249, 257, 262, 270, 299, 320, 370, 377, 403, 449, 478, 487, 506, 536, 537, 539, 591, 595, 605, 618], "permittivity_that_each_adds": null, "other_optical_frequencies_cm-1": [-7, 66, 84, 104, 139, 169, 199, 218, 246, 313, 354, 494, 552], "highest_polar_longitudinal_frequency_cm-1": 675}, "ground_state": {"method": "r²SCAN+U", "program": "dft", "energy_above_hull_meV_per_atom": 70, "magnetic_order": "antiferromagnetic"}, "notes_on_the_results": {"notes": ["Perturbation theory here doesn't take r²SCAN with spin, so the electronic permittivity is HSE06's, on the same structure. The field's k-mesh was a little too coarse. So HSE06's response is corrected by half of the change that PBEsol+U shows from that mesh to a converged one, since HSE06's electronic permittivity changed by about that share in our tests. Uncorrected, the mean electronic permittivity is 5.53.", "The static permittivity is too unsure to count as a result. A vibration at Γ is imaginary, at 91i cm⁻¹, so in r²SCAN+U the crystal would distort, unless zero-point motion or heat holds it. The ions' response holds only at a minimum. Moving the atoms along the vibration at 91i cm⁻¹ would lower the space group to Cc. From the electrons and the real vibrations alone, the static permittivity would be 54.3 along a, 33.4 along b and 29.5 along c, with a mean of 39.0.", "The lowest optical vibration's kinetic energy is 73% O and 22% Bi, and the highest one's 96% O.", "By site, the lowest vibration's kinetic energy is 42% O2, 22% Bi2, 18% O4 and 12% O3.", "For comparison, the crystal was relaxed again and calculated wholly in PBEsol, with a U of 3.5 eV on Fe. Its volume there is 3.8% smaller. That gives a mean electronic permittivity of 7.36 and no firm static one, with the lowest vibration at 98i cm⁻¹. That relaxation, and any run in PBEsol with phonons or Berry phases, count in this record's times, but not in its values."]}, "run_times": {"this_property": ["r²SCAN+U finite-difference Γ-point phonons with their ground state (20 atoms, 54 k-points, spin-polarised): 26 min on 16 vCPUs (AMD EPYC).", "r²SCAN+U single point with Berry-phase polarisation, 35 runs (20 atoms, 96 k-points, spin-polarised): 83 s to 3.5 min each on 16 vCPUs, summing to 75 min.", "HSE06 single point (20 atoms, 16 k-points, spin-polarised): 4.4 min on 16 vCPUs (AMD EPYC).", "HSE06 DFPT permittivity and Born charges with their ground state (20 atoms, 16 k-points, spin-polarised): 21 min on 32 vCPUs (AMD EPYC).", "PBEsol+U single point (20 atoms, 32 k-points, spin-polarised): 22 s on 4 vCPUs (AMD EPYC).", "PBEsol+U single point, 2 runs (20 atoms, spin-polarised): 36 s (128 k-points) and 39 s (120 k-points) on 16 vCPUs (AMD EPYC).", "PBEsol+U single point with band energies, 5 runs (20 atoms, spin-polarised): from 31 s (128 k-points, bands at 17 k-points) to 1.9 min (128 k-points, bands at 77 k-points) on 16 vCPUs, summing to 5.0 min.", "PBEsol+U DFPT permittivity and Born charges with their ground state, 2 runs (20 atoms, spin-polarised): 2.2 min (16 k-points) and 5.5 min (54 k-points, 96-point k-mesh for the field's response in a reduced basis) on 16 vCPUs (AMD EPYC).", "PBEsol+U relaxation (20 atoms, 32 k-points, spin-polarised, 11 steps): 57 s on 16 vCPUs (AMD EPYC).", "PBEsol+U DFPT Γ-point phonons, permittivity and Born charges with their ground state (20 atoms, 54 k-points, 360-point k-mesh for the field's response in a reduced basis, spin-polarised): 33 min on 32 vCPUs (Intel Xeon).", "Together these used 61 vCPU-hours."]}}